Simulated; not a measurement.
{"formula": "PtGaTaO6", "space_group": "P4_2nm", "property": "surface energy and band edges", "of": {"face": "(1 0 1)", "terminations": ["O, with Ga at 0.11 Å, O at 0.22 Å and O at 1.33 Å beneath it as cut", "O, with Pt at 0.11 Å, O at 0.21 Å, O at 1.37 Å and Ta at 1.49 Å beneath it as cut"]}, "method": {"name": "r²SCAN on a slab", "program": "dft"}, "notes": ["The cut breaks 8.4 Ga–O (1.96 to 1.97 Å) and 8.4 Pt–O (2.00 Å) bonds per nm², for the two new faces together.", "The slab's two sides differ, so its energy and stress are their means, and any pair of numbers is in the order of the terminations.", "The slab is bare and stoichiometric. A learned potential (PET-OMat) chose its cut.", "The values leave out spin–orbit coupling.", "The remaining notes are on the crystal's structure and ground state.", "In our tests on compounds of Rh, Ir, Pd, Pt or Au with oxygen or a halogen, the gap in r²SCAN was typically 30 to 50% narrower than HSE06's, which may itself be too wide."], "caution": "Some of these results are doubtful; see the notes after them.", "structure": {"cell": {"a": 4.619, "c": 9.177}, "sites": [["Pt", "2a", 0, 0, 0], ["Ga", "2a", 0, 0, 0.3332], ["Ta", "2a", 0, 0, 0.6669], ["O", "4c", 0.1928, 0.1928, 0.169], ["O", "4c", 0.1939, 0.1939, 0.5015], ["O", "4c", 0.1982, 0.1982, 0.829]], "relaxed_in": "r²SCAN", "starting_structure": "a calculated one from the Alexandria database", "slab": {"atoms": 90, "thickness_A": 20.6, "surface_cell": {"a": 4.62, "b": 10.27, "gamma": 90.0}}}, "values": {"mean_surface_energy_J_per_m2": null, "ionisation_energy_eV": null, "electron_affinity_eV": null}, "ground_state": {"method": "r²SCAN", "program": "dft", "energy_above_hull_meV_per_atom": 27, "magnetic_order": "none"}, "notes_on_the_results": {"notes": ["As cut, the slab has an electric field inside, from a polar cut or from charge that passes between its sides, and it wasn't relaxed. Another termination of this face needn't have one. Such a field tilts a slab's levels, and makes its energy depend on its thickness. So its figures are unreliable, and none is given as a value."], "on_the_method": {"known_error": "None applies, since it gives no value."}}, "run_times": {"this_property": ["The learned potential PET-OMat, first guess at the structure, which DFT may not use (18 atoms): 15 s on 4 vCPUs (AMD EPYC).", "The learned potential PET-OMat, screening and relaxations of candidate slabs, 4 runs (at most 128 atoms): from 2.0 min (1 face) to 7.8 min (13 faces) on 16 vCPUs, summing to 15 min.", "r²SCAN relaxation in a fixed cell, 5 runs (cell with vacuum): from 48 s (54 atoms, 8 k-points, 7 steps) to 5.7 min (108 atoms, 24 k-points, 7 steps) on 16 vCPUs (Intel Xeon), summing to 13 min.", "r²SCAN single point, 13 runs: from 10 s (54 atoms, 8 k-points, cell with vacuum) to 7.1 min (90 atoms, 72 k-points, cell with vacuum) on 16 vCPUs, summing to 30 min.", "r²SCAN single point, 3 runs (18 atoms): from 22 s (75 k-points) to 48 s (224 k-points) on 4 vCPUs (Intel Xeon), summing to 95 s.", "r²SCAN single point with band energies, 2 runs (cell with vacuum): 3.9 min (90 atoms, 28 k-points, bands at 22 k-points) and 8.1 min (108 atoms, 54 k-points, bands at 14 k-points) on 16 vCPUs (Intel Xeon).", "r²SCAN single point with band energies (18 atoms, 75 k-points, bands at 1 k-point): 22 s on 4 vCPUs (Intel Xeon).", "HSE06 single point with band energies (18 atoms, 75 k-points, bands at 5 k-points): 59 s on 16 vCPUs (Intel Xeon).", "HSE06 single point, 2 runs (cell with vacuum): 2.4 min (54 atoms, 8 k-points) and 12 min (72 atoms, 12 k-points) on 16 vCPUs (Intel Xeon).", "Together these used 23 vCPU-hours.", "These runs were for 4 cuts of its faces together."]}}